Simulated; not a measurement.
{"formula": "LiSrCuF6", "space_group": "P312", "property": "relaxed structure and formation energy", "method": {"name": "r²SCAN", "program": "dft", "known_error": "On oxides and halides in our tests, it missed measured formation enthalpies by 0.07 eV per atom and volumes by 1% on average. Its competing phases and elements may have used any of our builds. Put on one zero, their energies agreed within 0.13 meV per atom in nine of ten, but about one magnetic run in fifty ended in another state."}, "notes": ["A learned potential took the relaxation's first steps, and DFT finished it. No distortion of lower symmetry was looked for, except any that an order of spins or orbitals brings, so the crystal may be unstable against one.", "The hull is built from a list of measured and predicted phases of these elements, in the same method. Most of those were relaxed by a learned potential and then loosely by DFT, which in a few left the potential's cell as it was.", "In our tests the cohesive energies of 22 transition metals missed by 0.4 eV per atom on average, and a compound carries its elements' errors in proportion.", "The formation energy is relative to bcc Li, fcc Sr (ferromagnetic in r²SCAN, unlike the real metal; the moments lower that metal by about 8 meV per Sr atom), fcc Cu and F₂ molecules.", "Our list of phases has no other structure of this formula, so none was compared.", "r²SCAN can choose the wrong magnetic order, or give one to a crystal that really has none."], "caution": "Some of these results are doubtful; see the notes after them.", "structure": {"cell": {"a": 5.111, "c": 5.21}, "sites": [["Li", "1a", 0, 0, 0], ["Sr", "1d", "1/3", "2/3", 0.5], ["Cu", "1e", "2/3", "1/3", 0], ["F", "6l", 0.3505, 0.0449, 0.7927]], "relaxed_in": "r²SCAN", "before_relaxation": {"source": "a calculated one from the Alexandria database", "space_group": "P312", "cell": {"a": 5.214, "c": 5.236}, "sites": [["Li", "1a", 0, 0, 0], ["Sr", "1d", "1/3", "2/3", 0.5], ["Cu", "1e", "2/3", "1/3", 0], ["F", "6l", 0.3498, 0.0443, 0.7898]]}}, "values": {"formation_energy_eV_per_atom": -2.895, "energy_above_hull_meV_per_atom": 0, "cohesive_energy_eV_per_atom": 4.29, "band_gap_eV": 2.11, "gap_is_direct": false, "least_direct_gap_eV": 2.56, "density_g_per_cm3": 3.83, "volume_Å3_per_atom": 13.1, "magnetic_order": "ferromagnetic", "kind_of_order_is_decided_in_this_method": false, "net_moment_μB_per_formula_unit": 2.0, "dimensions_of_bonding": 3, "is_polar": false, "nearest_neighbours_Å": {"Cu–F": 1.89, "Li–F": 2.0, "Sr–F": 2.43}, "neighbours": {"Li": "6 F at 2.00 Å [LiF₆ octahedron, angles 79 to 95°]", "Sr": "6 F at 2.43 Å [SrF₆ octahedron, angles 85 to 98°]", "Cu": "6 F at 1.89 Å [CuF₆ octahedron, angles 84 to 95°]", "F": "1 Cu at 1.89 Å, 1 Li at 2.00 Å and 1 Sr at 2.43 Å"}, "shortest_distances_of_other_pairs_Å": {"Li–Cu": 2.95, "Li–Sr": 3.94, "Sr–Cu": 3.94}, "lowest_mixture_of_other_formulas": [{"formula": "LiCuF4", "space_group": "P2_1/c", "share_of_atoms": 0.667, "formation_energy_eV_per_atom": -2.191, "structure_is_from": "the Materials Project"}, {"formula": "SrF2", "space_group": "Fm-3m", "share_of_atoms": 0.333, "formation_energy_eV_per_atom": -4.24, "structure_is_from": "the Materials Project"}], "energy_above_that_mixture_meV_per_atom": -21}, "notes_on_the_results": {"notes": ["Another state ties with parallel spins, which are shown by convention.", "The lowest orders that were compared lie within 1 meV per magnetic atom of each other, so in this method the crystal would order only below about 10 K, if at all, unless other pairs of spins couple more strongly.", "Through its 6 F, Li shares edges with 3 Cu, and corners with 6 Sr. Through its 6 F, Sr shares corners with 6 Li and 6 Cu. Through its 6 F, Cu shares edges with 3 Li, and corners with 6 Sr.", "The relaxed crystal is itself among the listed phases, one from Alexandria.", "The magnetic order is undecided, since the lowest states are too close to rank with confidence.", "The gap depends on the order: in r²SCAN and on the same k-points, another state, with opposed spins and no net moment, has a gap that is 0.08 eV wider.", "The band gap runs from the top of the valence bands at a point near k = (0.66, −0.32, 0.17) in the majority spin to the bottom of the conduction bands at a point near k = (0.34, 0.32, 0.16) in the other. The least direct gap within one spin lies at a point near k = (0.33, 0.33, 0.08). Here k is in the reciprocal axes of the conventional cell.", "Without a U, the gap in r²SCAN of a compound with moments on an open d shell can be several times too narrow."]}, "run_times": {"relaxation_and_ground_state": ["The learned potential PET-MAD, first guess at the structure, which DFT may not use (9 atoms): 13 s on 4 vCPUs (AMD EPYC).", "r²SCAN single point, 9 runs: from 11 s (9 atoms, 96 k-points, spin-polarised) to 44 s (9 atoms, 448 k-points, spin-polarised) on 4 vCPUs (Intel Xeon), summing to 3.4 min.", "r²SCAN single point, 2 runs (spin-polarised): 10 s (18 atoms, 256 k-points) and 15 s (36 atoms, 48 k-points, light settings) on 16 vCPUs (AMD EPYC).", "r²SCAN relaxation (9 atoms, 96 k-points, spin-polarised, 5 steps): 40 s on 4 vCPUs (Intel Xeon).", "r²SCAN single point with band energies, 3 runs (9 atoms, 8×8×8 k-mesh, spin-polarised): from 8 s (bands at 65 k-points) to 10 s (bands at 63 k-points) on 16 vCPUs (AMD EPYC), summing to 26 s.", "Together these used 31 vCPU-minutes."]}}